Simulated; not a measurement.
{"title": "Ir dissolved in HfB₂", "series": ["Guests in HfB₂, between the sites", "Guests in HfB₂, on the B site", "Guests in HfB₂, on the Hf site", "Ir in conducting borides, oxides and phosphides, between the sites", "Ir in conducting borides, oxides and phosphides, on a metal's site", "Ir in conducting borides, oxides and phosphides, on a non-metal's site"], "method": "Plane-wave PAW DFT in our DFT code, in a neutral periodic cell of the ideal crystal, of fixed size, at 0 K, with no zero-point energy or spin–orbit coupling. The learned potential PET-OMat-S 1.0 proposed starting structures, and gives none of the values. r²SCAN relaxed them with quicker settings: a 2×2×2 k-mesh, a smearing of 0.2 eV, coarser grids, larger cores for a host's late metals, and plane waves that fade out around 390 eV. r²SCAN's energies are single points at those structures, on a 5×5×5 mesh (interpolated from a coarser one) with that cutoff at 570 eV and a search for lower electronic and magnetic states, and are extrapolated from a smearing of 0.1 eV to none. PBEsol, RPBE and optB86b-vdW gave single points on the coarse mesh, with spin only where r²SCAN has moments and with those structures stretched to each one's own lattice, and take r²SCAN's correction for the mesh.", "definitions": "A solution energy is that of putting one guest atom in the crystal, and is positive where that costs energy. The guest comes from face-centred cubic Ir. A removed host atom goes to a reservoir at either of two limits. Each is where the host meets that pure element (hexagonal close-packed Hf; α-rhombohedral B) or, if that comes first, where the other element's vacancies cost nothing. Each method has its own limits, which are named as in r²SCAN. These are outer bounds, which ignore antisites, the host's other compounds and any that the guest would form. A relaxation volume is by how much the defect would swell the crystal at a fixed shape (which the bulk modulus also assumes), from the cell's pressure. The strain energy is roughly what that swelling would take off the solution energy, and hasn't been taken off. A route's highest saddle includes the making of any vacancy, and so is its activation energy in equilibrium, along its easiest direction. Routes and sites that aren't listed aren't compared, and may be lower.", "known_errors": "These solution energies haven't been checked against measurements. Interstitials' barriers in compounds haven't been checked against measurements. In compounds, activation energies were on average 51% off the measured ones, and 9 of 10 were too high. That misses our mark for the values. In tests, a final mesh 1.6 times as dense moved 9 solution energies by 0.03 eV on average (0.9% of their size, and 0.06 eV at most). Cells of twice the size moved 15 solution energies by 0.05 eV on average (1.4% of their size, and 0.19 eV at most). VASP in our DFT code's place moved 9 solution energies by 0.01 eV on average (0.3% of their size, and 0.03 eV at most).", "doubts": ["Some of these results are doubtful; see the notes after them."], "host": {"name": "HfB₂", "structure": "AlB₂ type", "space_group": "P6/mmm (191)", "r²SCAN lattice constants, Å": [3.137, 3.137, 3.479], "r²SCAN bulk modulus, GPa": 258, "supercell": "192 sites, at least 12.55 Å from their images", "formation energy, eV per atom": {"r²SCAN": -1.07, "PBEsol": -1.08, "RPBE": -0.98, "optB86b-vdW": -1.04}, "r²SCAN mean Bader charges, e": {"Hf": 1.7, "B": -0.85}, "r²SCAN chemical potentials, in eV from the pure elements'": {"Hf-rich": {"Hf": 0.0, "B": -1.6}, "B-rich": {"Hf": -3.21, "B": 0.0}}}, "sites": {"on the Hf site": {"solution energy, eV": {"against pure Hf": {"r²SCAN": 5.61, "PBEsol": 5.63, "RPBE": 5.19, "optB86b-vdW": 5.51}, "Hf-rich": {"r²SCAN": 5.61, "PBEsol": 5.63, "RPBE": 5.19, "optB86b-vdW": 5.51}, "B-rich": {"r²SCAN": 2.4, "PBEsol": 2.39, "RPBE": 2.25, "optB86b-vdW": 2.39}}, "agreement": "r²SCAN, PBEsol, RPBE and optB86b-vdW put its value against pure Hf from 5.19 to 5.63 eV, a spread of 8% of r²SCAN's value.", "in r²SCAN": {"guest's nearest atoms' distances, Å": {"B": [2.23, 2.23, 2.23, 2.23, 2.23, 2.24]}, "guest's Bader charge, e": -0.45, "guest's Bader volume, Å³": 16.7, "guest's moment, μB": 0.0, "relaxation volume, Å³": 0.7, "those distances in the perfect crystal, Å": {"B": [2.51, 2.51, 2.51, 2.51, 2.51, 2.51, 2.51, 2.51, 2.51, 2.51, 2.51, 2.51], "Hf": [3.14, 3.14, 3.14, 3.14, 3.14, 3.14]}, "guest's distance from the site, Å": 0.54, "largest move of a host atom, Å": 0.08, "strain energy of the fixed cell, eV": 0.0, "atoms around the guest (x y z from it, Å)": "B 1.59 -0.92 1.27; B 0.00 -1.84 1.27; B 1.59 0.92 1.27; B 0.00 1.84 1.27; B -1.59 0.92 1.27; B -1.59 -0.92 1.27; B 1.55 -0.90 -2.32; B 1.55 0.90 -2.32; B 0.00 -1.80 -2.32; B -0.01 1.80 -2.32; B -1.56 -0.90 -2.32; B -1.56 0.90 -2.32; Hf 0.00 0.00 2.97; Hf 3.09 0.00 -0.54; Hf 1.54 2.68 -0.54; Hf 1.55 -2.68 -0.54; Hf -1.55 -2.68 -0.54; Hf -3.10 0.00 -0.54; Hf -1.55 2.68 -0.54"}}, "on the B site": {"solution energy, eV": {"against pure B": {"r²SCAN": 4.76, "PBEsol": 5.07, "RPBE": 4.57, "optB86b-vdW": 4.89}, "Hf-rich": {"r²SCAN": 3.15, "PBEsol": 3.45, "RPBE": 3.11, "optB86b-vdW": 3.32}, "B-rich": {"r²SCAN": 4.76, "PBEsol": 5.07, "RPBE": 4.57, "optB86b-vdW": 4.89}}, "agreement": "r²SCAN, PBEsol, RPBE and optB86b-vdW put its value against pure B from 4.57 to 5.07 eV, a spread of 11% of r²SCAN's value.", "in r²SCAN": {"guest's nearest atoms' distances, Å": {"B": [2.02, 2.02, 2.02], "Hf": [2.61, 2.61, 2.61, 2.61, 2.61, 2.61]}, "guest's Bader charge, e": -1.84, "guest's Bader volume, Å³": 17.7, "guest's moment, μB": 0.0, "relaxation volume, Å³": 18.6, "those distances in the perfect crystal, Å": {"B": [1.81, 1.81, 1.81]}, "guest's distance from the site, Å": 0.0, "largest move of a host atom, Å": 0.21, "strain energy of the fixed cell, eV": 0.15, "atoms around the guest (x y z from it, Å)": "B -1.75 -1.01 0.00; B 1.75 -1.01 0.00; B 0.00 2.02 0.00; Hf 1.62 0.94 1.81; Hf 1.62 0.94 -1.81; Hf -1.62 0.94 -1.82; Hf 0.00 -1.87 1.82; Hf 0.00 -1.87 -1.82; Hf -1.62 0.94 1.82; B 3.19 -0.02 0.00; B 1.58 2.77 0.00; B -3.19 -0.02 0.00; B -1.61 -2.75 0.00; B 1.61 -2.76 0.00; B -1.58 2.77 0.00; B 0.00 0.00 3.49; B 0.00 0.00 -3.49"}}, "added, as an interstitial": {"solution energy, eV": {"r²SCAN": 8.48, "PBEsol": 8.79, "RPBE": 8.06, "optB86b-vdW": 8.47}, "agreement": "r²SCAN, PBEsol, RPBE and optB86b-vdW put it from 8.06 to 8.79 eV, a spread of 9% of r²SCAN's value.", "in r²SCAN": {"form": "The guest is on a site of B, 0.07 Å from its centre. Empty or shared site: B (1.7 Å from the guest). An atom of B (2.0 Å from the guest) lies off the sites, 1.46 Å from an atom of B. An atom of B (2.0 Å from the guest) lies off the sites, 1.46 Å from an atom of B.", "guest's nearest atoms' distances, Å": {"B": [2.03, 2.03, 2.05, 2.05], "Hf": [2.62, 2.62]}, "guest's moment, μB": 0.0, "relaxation volume, Å³": 30.6, "atoms around the guest (x y z from it, Å)": "B -0.73 1.90 0.00; B 0.73 1.90 0.00; B -1.76 -1.05 0.00; B 1.76 -1.05 0.00; Hf 0.00 -1.91 1.79; Hf 0.00 -1.91 -1.79; Hf 1.70 0.84 1.85; Hf 1.70 0.84 -1.85; Hf -1.70 0.84 -1.85; Hf -1.70 0.84 1.85; B 3.23 -0.08 0.00; B -3.23 -0.08 0.00; B -1.62 -2.80 0.00; B 1.61 -2.80 0.00; B -1.94 2.79 0.00; B 1.94 2.79 0.00; B 0.00 -0.07 -3.49; B 0.00 -0.07 3.49", "strain energy of the fixed cell, eV": 0.4}}}, "compared": {"Hf-rich": {"lowest of these sites": {"r²SCAN": "B site", "PBEsol": "B site", "RPBE": "B site", "optB86b-vdW": "B site"}, "each route's highest saddle over the guest on its lowest site, eV": {"as an interstitial": {"r²SCAN": 9.49, "PBEsol": 9.23, "RPBE": 9.1, "optB86b-vdW": 9.13}, "by Hf vacancies": {"r²SCAN": 11.56, "PBEsol": 11.89, "RPBE": 10.67, "optB86b-vdW": 11.33}}, "lowest of these routes": {"r²SCAN": "as an interstitial", "PBEsol": "as an interstitial", "RPBE": "as an interstitial", "optB86b-vdW": "as an interstitial"}}, "B-rich": {"lowest of these sites": {"r²SCAN": "Hf site", "PBEsol": "Hf site", "RPBE": "Hf site", "optB86b-vdW": "Hf site"}, "each route's highest saddle over the guest on its lowest site, eV": {"as an interstitial": {"r²SCAN": 10.24, "PBEsol": 10.29, "RPBE": 9.95, "optB86b-vdW": 10.07}, "by Hf vacancies": {"r²SCAN": 5.89, "PBEsol": 6.48, "RPBE": 5.66, "optB86b-vdW": 6.02}}, "lowest of these routes": {"r²SCAN": "by Hf vacancies", "PBEsol": "by Hf vacancies", "RPBE": "by Hf vacancies", "optB86b-vdW": "by Hf vacancies"}}}, "notes_on_the_results": {"doubts": ["In r²SCAN the guest and a vacancy on the Hf sites still repel by 0.21 eV when 5.43 Å apart. If that comes from the cell's size, that site's solution, binding and activation energies are off by up to as much.", "The route as an interstitial has doubts, which its own record lists.", "The route by Hf vacancies has doubts, which its own record lists."]}, "run_times": ["r²SCAN relaxation of the perfect supercell, in our DFT code (192 atoms): 156 s on 16 vCPUs (AMD EPYC).", "r²SCAN single points at the full cutoff, on the fine mesh with a search for lower electronic states, and on the coarse mesh, in our DFT code, 7 runs (192 to 193 atoms): 55 to 65 s each on one H100.", "single points in PBEsol, RPBE, optB86b-vdW, in our DFT code, 4 runs (192 to 193 atoms): 14 to 38 s each on one H100.", "relaxations of a reference crystal or molecule in each functional, in our DFT code, 8 runs (1 to 36 atoms): 8 to 83 s each on 8 vCPUs (AMD EPYC, AMD EPYC 9755).", "a search for single sites' forms with the learned potential PET-OMat-S 1.0, which only proposes structures, 2 runs (192 atoms): 96 to 146 s each on 4 vCPUs (AMD EPYC).", "r²SCAN relaxations of one site, in our DFT code, 2 runs (192 atoms): 514 to 760 s each on 8 vCPUs (AMD EPYC 9755).", "a search for forms and paths with the learned potential PET-OMat-S 1.0, which only proposes structures (193 atoms): 2,972 s on 8 vCPUs (Intel Xeon).", "a stretch of the search for the lowest path, which is many r²SCAN relaxations and elastic bands, in our DFT code, 2 runs (193 atoms): 1,210 to 1,529 s each on one H100.", "a search for forms and paths with the learned potential PET-MAD-S 1.6, which only proposes structures (193 atoms): 8,302 s on 8 vCPUs (Intel Xeon)."]}